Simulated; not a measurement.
{"formula": "La4AgSiN", "space_group": "Cmcm", "property": "electric field gradients and quadrupole couplings", "method": {"name": "r²SCAN", "program": "dft", "known_error": "In our tests on 74 crystals, 83 quadrupole couplings of various elements lay typically 10% from the measured ones, and within 25% four times in five, though small ones can be far off."}, "notes": ["The gradients are for atoms at rest. Vzz is the tensor's principal value of largest size. A coupling is the size of eQVzz/h, for the isotope's tabulated quadrupole moment Q (Stone, IAEA, INDC(NDS)-0833, 2021). A site's number counts its element's sites in the structure's order."], "caution": "Some of these results are doubtful; see the notes after them.", "structure": {"cell": {"a": 7.172, "b": 15.147, "c": 7.163}, "sites": [["La", "4c", 0, 0.0747, 0.25], ["La", "4c", 0, 0.4253, 0.25], ["La", "8d", 0.25, 0.25, 0], ["Ag", "4c", 0, 0.6162, 0.25], ["Si", "4c", 0, 0.8738, 0.25], ["N", "4c", 0, 0.2453, 0.25]], "relaxed_in": "r²SCAN", "starting_structure": "a calculated one from the Alexandria database"}, "values": {"sites": {"La1": {"Vzz_1e21_V_per_m2": -14.8, "asymmetry": 0.35, "isotope": "139La", "quadrupole_coupling_size_MHz": 73.9, "highest_NQR_line_MHz": 15.6}, "La2": {"Vzz_1e21_V_per_m2": 4.66, "asymmetry": 0.73, "isotope": "139La", "quadrupole_coupling_size_MHz": 23.2, "highest_NQR_line_MHz": 4.69}, "La3": {"Vzz_1e21_V_per_m2": -24.1, "asymmetry": 0.55, "isotope": "139La", "quadrupole_coupling_size_MHz": 120, "highest_NQR_line_MHz": 24.9}, "Ag": {"Vzz_1e21_V_per_m2": 21.5, "asymmetry": 0.04}, "Si": {"Vzz_1e21_V_per_m2": -1.33, "asymmetry": 0.21}, "N": {"Vzz_1e21_V_per_m2": 2.43, "asymmetry": 0.02, "Vzz_axis": "along b (towards a neighbouring La)", "isotope": "14N", "quadrupole_coupling_size_MHz": 1.2, "highest_NQR_line_MHz": 0.907}}}, "ground_state": {"method": "r²SCAN", "program": "dft", "energy_above_hull_meV_per_atom": 54, "magnetic_order": "none"}, "notes_on_the_results": {"notes": ["By Löwdin's projections, N's p orbital along the axis of Vzz holds 1.32 electrons, and the two across it 1.39 each on average. These counts move charge from anions to cations, so they compare only between sites with like neighbours, and to about 0.03 electron. In our tests an imbalance of under 0.2 electron followed the gradient poorly.", "At La1, La2, La3, Ag and Si, a coarser mesh of k-points may change the gradient by up to a quarter, or by 0.04 × 10²¹ V/m² where it is small.", "The remaining notes are on the crystal's structure and ground state.", "The ground state's bands, in r²SCAN, touch or overlap only slightly, and that functional can close a real gap."]}, "run_times": {"this_property": ["r²SCAN single point with electric field gradients, 2 runs (14 atoms): 15 s (256 k-points) and 21 s (504 k-points) on 16 vCPUs (AMD EPYC).", "r²SCAN single point (14 atoms, 256 k-points): 16 s on 16 vCPUs (AMD EPYC).", "Together these used 14 vCPU-minutes."]}}